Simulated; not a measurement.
{"formula": "C9H5N3S", "space_group": "P-1", "property": "electric field gradients and quadrupole couplings", "method": {"name": "r²SCAN+rVV10", "program": "dft", "known_error": "In our tests on 74 crystals, 83 quadrupole couplings of various elements lay typically 10% from the measured ones, and within 25% four times in five, though small ones can be far off."}, "notes": ["The gradients are for atoms at rest. Vzz is the tensor's principal value of largest size. A coupling is the size of eQVzz/h, for the isotope's tabulated quadrupole moment Q (Stone, IAEA, INDC(NDS)-0833, 2021). A site's number counts its element's sites in the structure's order.", "Our tests had no ²H, and no ¹⁴N in a molecule. Where water or a CH₃, NH₃ or NH₄ group turns, a measured coupling is an average, and can be far smaller.", "The remaining notes are on the crystal's structure and ground state.", "In a crystal of molecules, the gap in r²SCAN+rVV10 was typically 35 to 45% narrower than by G₀W₀ in our tests."], "caution": "Some of these results are doubtful; see the notes after them.", "values": {"sites": {"C1": {"Vzz_1e21_V_per_m2": 3.0, "asymmetry": 0.74}, "C2": {"Vzz_1e21_V_per_m2": -1.67, "asymmetry": 0.2}, "C3": {"Vzz_1e21_V_per_m2": 3.24, "asymmetry": 0.1}, "C4": {"Vzz_1e21_V_per_m2": 2.88, "asymmetry": 0.26}, "C5": {"Vzz_1e21_V_per_m2": 2.56, "asymmetry": 0.13}, "C6": {"Vzz_1e21_V_per_m2": 2.22, "asymmetry": 0.86}, "C7": {"Vzz_1e21_V_per_m2": 3.31, "asymmetry": 0.3}, "C8": {"Vzz_1e21_V_per_m2": 2.2, "asymmetry": 0.44}, "C9": {"Vzz_1e21_V_per_m2": -3.22, "asymmetry": 0.3}, "H1": {"Vzz_1e21_V_per_m2": 2.8, "asymmetry": 0.07, "isotope": "2H", "quadrupole_coupling_size_MHz": 0.193, "highest_NQR_line_MHz": 0.149}, "H2": {"Vzz_1e21_V_per_m2": 2.73, "asymmetry": 0.08, "isotope": "2H", "quadrupole_coupling_size_MHz": 0.189, "highest_NQR_line_MHz": 0.145}, "H3": {"Vzz_1e21_V_per_m2": 2.77, "asymmetry": 0.07, "isotope": "2H", "quadrupole_coupling_size_MHz": 0.191, "highest_NQR_line_MHz": 0.147}, "H4": {"Vzz_1e21_V_per_m2": 2.61, "asymmetry": 0.07, "isotope": "2H", "quadrupole_coupling_size_MHz": 0.18, "highest_NQR_line_MHz": 0.138}, "H5": {"Vzz_1e21_V_per_m2": 2.83, "asymmetry": 0.06, "isotope": "2H", "quadrupole_coupling_size_MHz": 0.196, "highest_NQR_line_MHz": 0.15}, "N1": {"Vzz_1e21_V_per_m2": -11.1, "asymmetry": 0.04, "Vzz_axis": "at 67° to its shortest bond (to N)", "isotope": "14N", "quadrupole_coupling_size_MHz": 5.49, "highest_NQR_line_MHz": 4.17}, "N2": {"Vzz_1e21_V_per_m2": -9.83, "asymmetry": 0.29, "Vzz_axis": "at 57° to its shortest bond (to C)", "isotope": "14N", "quadrupole_coupling_size_MHz": 4.86, "highest_NQR_line_MHz": 4.0}, "N3": {"Vzz_1e21_V_per_m2": -10.6, "asymmetry": 0.02, "Vzz_axis": "at 68° to its shortest bond (to N)", "isotope": "14N", "quadrupole_coupling_size_MHz": 5.22, "highest_NQR_line_MHz": 3.94}, "S": {"Vzz_1e21_V_per_m2": 16.3, "asymmetry": 0.61, "isotope": "33S", "quadrupole_coupling_size_MHz": 27.3, "highest_NQR_line_MHz": 14.5}}}, "structure": {"cell": {"a": 6.747, "b": 7.408, "c": 8.592, "alpha": 102.68, "beta": 100.8, "gamma": 107.22}, "sites": [["C", "2i", 0.0162, 0.4976, 0.1975], ["C", "2i", 0.0321, 0.9189, 0.7072], ["C", "2i", 0.054, 0.722, 0.4565], ["C", "2i", 0.1491, 0.6385, 0.3413], ["C", "2i", 0.1645, 0.8653, 0.6115], ["C", "2i", 0.1742, 0.3444, 0.582], ["C", "2i", 0.293, 0.4907, 0.7343], ["C", "2i", 0.3865, 0.9651, 0.6924], ["C", "2i", 0.4193, 0.0899, 0.8453], ["H", "2i", 0.084, 0.4291, 0.1063], ["H", "2i", 0.3231, 0.6807, 0.3684], ["H", "2i", 0.4683, 0.5449, 0.7634], ["H", "2i", 0.4291, 0.8145, 0.0649], ["H", "2i", 0.5171, 0.9429, 0.6441], ["N", "2i", 0.1845, 0.1483, 0.3368], ["N", "2i", 0.2024, 0.5671, 0.8414], ["N", "2i", 0.2878, 0.2778, 0.4808], ["S", "2i", 0.1845, 0.089, 0.8965]], "relaxed_in": "r²SCAN+rVV10", "starting_structure": "a measured one from the Crystallography Open Database"}, "ground_state": {"method": "r²SCAN+rVV10", "program": "dft", "energy_above_hull_meV_per_atom": 299, "magnetic_order": "none"}, "notes_on_the_results": {"notes": ["By Löwdin's projections, N1's p orbital along the axis of Vzz holds 1.58 electrons, and the two across it 1.07 each on average; N2's p orbital along the axis of Vzz holds 1.62 electrons, and the two across it 1.14 each on average; N3's p orbital along the axis of Vzz holds 1.57 electrons, and the two across it 1.07 each on average. These counts move charge from anions to cations, so they compare only between sites with like neighbours, and to about 0.03 electron. In our tests such counts followed large changes of a gradient, but not always those of about 10%.", "Where the asymmetry is near 1, Vzz's sign and axis say little.", "The remaining notes are on the crystal's structure and ground state.", "Its volume ends 6% smaller than in the measured structure from which it began. The calculation leaves out thermal and zero-point expansion."]}, "run_times": {"this_property": ["r²SCAN+rVV10 single point with electric field gradients (36 atoms, 120 k-points): 25 s on 16 vCPUs (Intel Xeon).", "r²SCAN+rVV10 single point (36 atoms, 120 k-points): 40 s on 16 vCPUs (Intel Xeon).", "Together these used 17 vCPU-minutes."]}}